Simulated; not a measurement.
{"step": "RuCp(CO)* → Ru(Cp)* + CO*", "abbreviations": {"Cp": "cyclopentadienyl, C5H5"}, "face": "Ru(0001)", "about": "Part of a network of reactions for the thermal atomic layer deposition of Ru on itself. The slab was cut from the crystal at rev-vdW-DF2's lattice (a = 2.711, c = 4.276 Å), and is 6.4 Å thick, with its lowest 50% of atoms held. In rev-vdW-DF2's tests of this slab with Cl, CO and an adatom, a finer k-mesh than the energies' moved an energy of adsorption by up to 0.01 eV (0.5%), a wider cell (where the site was the same) by 0.01 eV (0.6%), and more held layers by 0.07 eV (3.3%), where the percentages are of those energies' mean size.", "method": "Plane-wave PAW DFT in our DFT code. rev-vdW-DF2 made the structures and vibrations, from starts that learned potentials proposed, and r²SCAN+rVV10, optB88-vdW and RPBE are single points on those structures. optB88-vdW is close kin to rev-vdW-DF2, so their agreement shows little, and RPBE has no dispersion, so it binds large fragments too weakly. A star marks what is adsorbed. Each fragment is alone in its cell on a clean face, where a film that grows is crowded and rough. Energies are electronic, with no zero-point energy unless they say so. The slab is Ru64, with its lowest 32 atoms held, in a cell of 1.02 nm² by 25 Å, with a dipole correction. Its k-mesh is 2×2 shifted for structures and 3×3 shifted for energies, which are extrapolated from a Gaussian smearing of 0.2 eV. Each energy had a search for lower electronic states. rev-vdW-DF2's also tested for a magnet, and the other methods have spin only where it found one. Wavenumbers are with the slab held still, so by the reduced mass the stretch of a bond to one of its atoms is too low, by up to about half where that atom is much the lighter. Reactants and products are each at their lowest found, and apart, from runs that aren't among those timed here. Atoms count as bonded within 1.22 times the sum of their covalent radii plus 0.1 Å, and hollows of different stacking aren't told apart.", "search": "The learned potential PET-MAD began 18 scans and 40 guesses with the bonds half made, and refined the lowest, which it also tried at 24 other places. Another learned potential climbed from 32 copies of the lowest tops. DFT tried 3 of the lowest paths, and a lower one may exist. Moves between sites and conformers are taken to be faster than the step. One calculator jumped between all these structures, which is the likely cause of any warning on its trajectory's energy.", "known_errors": ["Against 15 barriers of small molecules on Ru, Rh, Ir and NiAl, derived from measurements (three are those of functionals that match molecular beams, one of them RPBE), the mean absolute error was 0.41 eV (46% of the mean size) in rev-vdW-DF2, 0.50 (55%) in r²SCAN+rVV10, 0.35 (39%) in optB88-vdW and 0.16 (18%) in RPBE. On average rev-vdW-DF2 put the 7 from the gas 0.56 eV (77%) too low, the 5 splittings on the surface 0.29 eV (31%) too low and the 3 recombinations 0.28 eV (22%) too high. In rev-vdW-DF2, 29 differences between them of over 0.2 eV (0.87 on average) were 58% off, and 86% had the right sign. So rev-vdW-DF2 missed our pass mark (0.2 eV and 25%, with differences under 50% off and 85% right in sign). RPBE met it. Trends between faces are barely tested. No measured case had a halogen, a precursor or a large ligand, or was on Mo or a silicide.", "In all 26 whole reactions that were checked against tabulated enthalpies (of metal halides, carbonyls and RuO₄), all four methods put the way from the gaseous precursor to the film too far uphill, by a mean 1.6 to 1.9 eV a molecule (47% to 57% of the mean size). Their spread doesn't show this error, and how it's shared among the steps is unknown.", "A random 162 steps were searched again on PET-MAD alone, about three times as hard and from another seed. In rev-vdW-DF2 its top was over 0.1 eV lower (about 14% of a typical barrier) in 24, and that much higher in 11. Only 10 of the lower ones were converged saddles that lead to the products, and those were at most 0.5 eV lower.", "As a test of the program alone, VASP made r²SCAN+rVV10 single points on the same structures for 1099 steps of smaller fragments without spin. Its barriers differed from our DFT code's by a mean 0.004 eV (0.6% of their mean size), and by at most 0.03."], "outcome": "The top is a saddle that was converged on DFT's forces, with a negative curvature along its mode. DFT relaxations from its two sides gave the structures before and after it. Those could stop at 0.05 eV/Å, so either may be a shelf and no true minimum.", "top_above_the_reactants_eV": {"rev-vdW-DF2": 0.25, "r²SCAN+rVV10": 0.28, "optB88-vdW": 0.2, "RPBE": 0.13, "range": "0.15 eV, 70% of their mean size (0.08 eV without RPBE)"}, "reaction_energy_eV": {"rev-vdW-DF2": -0.03, "r²SCAN+rVV10": -0.04, "optB88-vdW": -0.11, "RPBE": -0.29, "range": "0.26 eV, 221% of their mean size (0.08 eV without RPBE)", "signs": "too near zero to tell"}, "rates": {"about": "By transition-state theory, at kT/h over the highest in free energy of the top and the two sides, with no tunnelling, diffusion or count of equivalent paths. Where two fragments meet, a constant is per site, and is to be multiplied by both coverages. The adsorbate's atoms vibrate harmonically on a rigid slab, with imaginary modes and those under 50 cm⁻¹ raised to that, which understates the entropy of what is loosely bound.", "°C": [200, 300, 400], "forward": {"rev-vdW-DF2_zero_point_change_to_the_top_eV": -0.01, "rev-vdW-DF2_prefactor_over_the_top_at_300_°C_per_s": "9.8e+12", "log10_rate_constant_per_s": {"rev-vdW-DF2": [10.3, 10.8, 11.2], "r²SCAN+rVV10": [10.1, 10.6, 11.0], "optB88-vdW": [11.0, 11.4, 11.6], "RPBE": [11.6, 11.9, 12.1], "range": [1.5, 1.3, 1.1], "range_without_RPBE": [0.9, 0.8, 0.6]}}, "backward": {"rev-vdW-DF2_zero_point_change_to_the_top_eV": -0.01, "rev-vdW-DF2_prefactor_over_the_top_at_300_°C_per_s": "5.8e+11", "log10_rate_constant_per_s": {"rev-vdW-DF2": [8.8, 9.3, 9.7], "r²SCAN+rVV10": [8.5, 9.1, 9.5], "optB88-vdW": [8.6, 9.2, 9.5], "RPBE": [7.4, 8.1, 8.7], "range": [1.4, 1.2, 1.0], "range_without_RPBE": [0.3, 0.2, 0.2]}}}, "in_rev-vdW-DF2": {"apart": {"RuCp(CO)*": "Ru to 3 Ru; C to 3 Ru; O to 1 Ru", "Ru(Cp)*": "Ru to 3 Ru", "CO*": "C to 1 Ru"}, "along_the_path": {"before": {"eV_against_the_top_on_the_structures_mesh": -0.28, "parting_Ru1–C12_Å": 2.03, "bonded": "Ru to 3 Ru; C to 1 Ru"}, "top": {"eV_against_the_top_on_the_structures_mesh": 0.0, "parting_Ru1–C12_Å": 3.2, "bonded": "Ru to 4 Ru; C to 1 Ru"}, "after": {"eV_against_the_top_on_the_structures_mesh": -0.27, "parting_Ru1–C12_Å": 4.74, "bonded": "Ru to 3 Ru; C to 3 Ru"}}, "at_the_top": {"bonds_to_the_slab_Å": {"Ru1–Ru(s)": [2.39, 2.39, 2.8, 3.09], "C12–Ru(s)": [1.9]}, "own_bonds_Å": {"Ru1–C2": 2.27, "Ru1–C4": 2.25, "C2–C4": 1.43, "Ru1–C6": 2.27, "C4–C6": 1.43, "Ru1–C8": 2.27, "C6–C8": 1.43, "Ru1–C10": 2.27, "C2–C10": 1.43, "C8–C10": 1.44, "C12–O13": 1.18}, "bader_charge_e": -0.18, "bader_charges_e": {"Ru1": 0.29, "C2": -0.09, "C4": -0.1, "C6": -0.09, "C8": -0.1, "C10": -0.1, "C12": 0.74, "O13": -1.12}, "work_function_eV": {"clean": 5.3, "with_it": 4.64}, "d_band_centre_of_the_bonded_atoms_when_clean_eV": -1.46, "largest_move_of_a_slab_atom_Å": 0.16, "wavenumbers_cm-1": "13i 39 45 65 73 89 103 158 282 299 307 337 355 421 559 563 788 795 806 808 819 880 882 987 993 1041 1042 1101 1243 1335 1336 1398 1408 1838 3135 3144 3152 3155 3164", "structure_Å": "Ru1 0.00 0.00 1.88; C2 0.03 1.32 3.72; H3 -0.18 2.39 3.66; C4 1.31 0.70 3.56; H5 2.25 1.22 3.39; C6 1.15 -0.71 3.70; H7 1.94 -1.46 3.62; C8 -0.24 -0.97 3.91; H9 -0.70 -1.95 4.03; C10 -0.93 0.29 3.92; H11 -2.00 0.42 4.05; C12 -2.80 -1.54 1.78; O13 -3.20 -1.75 2.86; Ru(s) -1.91 -1.11 0.16; Ru(s) -0.55 1.42 0.04; Ru(s) 0.94 -1.18 0.03; Ru(s) 2.15 1.24 0.05"}}, "run_times": ["a search for a fragment's poses with the learned potential PET-MAD (77 atoms): 262 s on 16 vCPUs (AMD EPYC).", "a search for a step's saddles with the learned potential PET-MAD (77 atoms): 709 s on 16 vCPUs (AMD EPYC).", "rev-vdW-DF2 search for a saddle and its ends in our DFT code, with the learned potential PET-MAD choosing the steps (77 atoms): 2,024 s on 16 vCPUs (AMD EPYC).", "rev-vdW-DF2 relaxation of a slab in our DFT code (64 atoms): 29 s on 16 vCPUs (AMD EPYC).", "rev-vdW-DF2 single point on a slab in our DFT code, with a search for lower electronic states, 3 runs (64 to 77 atoms): 18 to 319 s each on 16 vCPUs (AMD EPYC).", "r²SCAN+rVV10 single point on a slab in our DFT code, with a search for lower electronic states, 2 runs (64 to 77 atoms): 115 to 147 s each on 16 vCPUs (AMD EPYC).", "optB88-vdW single point on a slab in our DFT code, with a search for lower electronic states, 2 runs (64 to 77 atoms): 35 to 50 s each on 16 vCPUs (AMD EPYC).", "RPBE single point on a slab in our DFT code, with a search for lower electronic states, 2 runs (64 to 77 atoms): 31 to 51 s each on 16 vCPUs (AMD EPYC).", "searches for saddles and their ends with a learned potential, and not DFT (77 atoms): 21 s on one shared H100.", "rev-vdW-DF2 force constants of an adsorbate by finite differences in our DFT code, 3 runs (77 atoms): 347 to 413 s each on 16 vCPUs (AMD EPYC)."]}